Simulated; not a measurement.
{"formula": "NaSrPt6B2", "space_group": "P6/mmm", "property": "Bader charges", "method": {"name": "r²SCAN, with Bader's analysis of the density", "program": "our DFT code", "known_error": "In our tests on over 100 crystals, our DFT code's and VASP's mean charges of an element differed by 0.01 e in the median, and by about 0.3 e at most, in perchlorates, where our DFT code's match a calculation with all the electrons."}, "notes": ["A Bader charge is not an oxidation state: in a salt it's usually smaller, and in an alloy it also counts how the atoms share the space.", "Our own script averages the atoms' charges, and gives any maximum of the density on a bond between two like atoms of a non-metal or metalloid to those atoms.", "Electrons between the atoms, as in an electride, count as an atom's unless the density has a maximum there.", "The values leave out spin–orbit coupling."], "values": {"mean_charges_e": {"Na": 0.81, "Sr": 1.4, "Pt": -0.5, "B": 0.41}, "mean_basin_volumes_Å3": {"Na": 7.8, "Sr": 15.6, "Pt": 19.7, "B": 6.0}}, "structure": {"cell": {"a": 5.614, "c": 5.627}, "sites": [["Na", "1a", 0, 0, 0], ["Sr", "1b", 0, 0, 0.5], ["Pt", "6i", 0.5, 0, 0.2411], ["B", "2d", "1/3", "2/3", 0.5]], "relaxed_in": "r²SCAN", "starting_structure": "a calculated one, made by putting other elements into a structure from the Materials Project or the Crystallography Open Database and relaxing it with the learned potential PET-OMat"}, "ground_state": {"method": "r²SCAN", "program": "our DFT code", "energy_above_hull_meV_per_atom": 19, "magnetic_order": "none"}, "run_times": {"this_property": ["Our DFT code, r²SCAN single point with Bader charges (10 atoms, 9×9×9 k-mesh): 25 s on 4 vCPUs (Intel Xeon)."]}}